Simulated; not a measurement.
{"material": "monolayer α-In₂Se₃ (octahedral In down) on NbC(100)", "family": "contacts to monolayer semiconductors", "design": {"channel": "octa-down-In2Se3", "contact": "NbC", "face": null}, "system": "monolayer α-In₂Se₃ (octahedral In down) on NbC(100)", "channel": "α-In₂Se₃ (octahedral In down)", "contact": "NbC", "contact_structure": "rock salt", "contact_face": "(100)", "method": "One unstrained sheet on a slab of the contact, relaxed in r²SCAN+rVV10 by our DFT code, with 0.1 eV of Gaussian smearing, from a structure that the learned potential PET-MAD had chosen and relaxed. The free sheet's HSE06 band edges, with spin–orbit shifts from r²SCAN in VASP, are placed by the electrostatic potential at the sheet's innermost atoms. The values are the cells' weighted mean.", "check_against_measurements": {"summary": "Against published spectra of 18 monolayers on clean conductors (such as those of Bruix et al.), hole barriers were 0.20 eV off (root mean square, and 0.64 at worst), and the change from one channel to another 0.13 eV off, while three monolayer transistors' electron barriers (Xing et al. and Liu et al.) were 0.16 to 0.63 eV under the calculated ones. The change from one contact to another is much less sure: in those spectra it was 0.23 eV off, no better than predicting no change (0.20), and in devices, mostly of thicker flakes that were calculated as one sheet, it was 0.34 eV off against 0.42, a gain that rests on one laboratory's series, with only 5 of 14 large calculated changes measured at half their size or more. One more measured contact gave no result, as its relaxation didn't settle. A later comparison, with one spectrum each of MoSSe, WSSe, PtTe₂, phosphorene, arsenene and PbI₂ (such as that of Sakano et al.), was worse: their hole barriers were 0.38 eV off (0.73 for phosphorene), and a change of channel 0.41 eV, against 0.73 for predicting none. Beyond those, only the dichalcogenides of Mo and W, PtSe₂, InSe and GaSe were compared. The other properties, the metallic compounds and most of the other contacts weren't.", "properties": {"electron barrier": {"bar": "missed, with an error of 0.23 eV in a change of contact in spectra, against 0.20 for predicting no change, though it met the bar in devices and, over all the spectra, for a change of channel", "least_change_taken_as_resolved": "0.45 eV"}, "hole barrier": {"bar": "missed, with an error of 0.23 eV in a change of contact in spectra, against 0.20 for predicting no change, though it met the bar in devices and, over all the spectra, for a change of channel", "least_change_taken_as_resolved": "0.45 eV"}}, "failed": {"a barrier's change between two contacts, against spectra": "an error in a change of 0.23 eV, against a bar of 0.40 and 0.20 for predicting no change, though it beat that against devices"}}, "limits": "This is an ideal, clean and static contact to an undoped sheet, unlike a metal that is evaporated straight onto one. The free sheet's edges are moved rigidly, which leaves out the contact's screening of the gap and the mixing of their states. Barriers read from transistors can be far lower. Only pure Fe, Co and Ni have spin, and no charge density wave is looked for, though a contact's free top layer can relax into one. The sheet can shift one thin slab's work function by up to about 0.3 eV.", "notes": ["its edges are moved with the potential at its middle, so once carriers enter a band that lies on one side, the barriers can be off by about 0.3 eV"], "caution": "Some of these results are doubtful; see the notes after them.", "definitions": "The electron barrier is the sheet's conduction edge less the Fermi level, and the hole barrier the Fermi level less its valence edge. The spacing is between the two facing planes of atoms. The work of separation parts the two without letting either relax.", "free_sheet": {"structure": "α", "lattice_A": [4.028, 4.028], "ionisation_energy_eV": 6.893, "electron_affinity_eV": 5.355}, "values": {"electron_barrier_eV": -0.505, "hole_barrier_eV": 2.043, "work_function_of_slab_underside_eV": 3.682, "vacuum_level_change_on_adding_sheet_eV": 0.153, "rigid_work_of_separation_J_per_m2": 0.968, "spacing_between_outer_planes_A": 2.856}, "cells": [{"contact_thickness": "4 planes", "contact_strains": [-0.0017, -0.0335], "area_A2": 154.55, "weight": 0.5, "values": {"electron_barrier_eV": -0.545, "hole_barrier_eV": 2.083, "work_function_of_slab_underside_eV": 3.669, "vacuum_level_change_on_adding_sheet_eV": 0.169, "rigid_work_of_separation_J_per_m2": 0.833, "spacing_between_outer_planes_A": 2.893}, "largest_force_eV_per_A": 0.031, "structure_from_learned_potential": {"cell_A": [[0.0, 6.976, 0.0], [-22.153, -3.488, 0.0], [0.0, 0.0, 30.785]], "symbols": ["Se", "In", "Se", "In", "Se", "Se", "In", "Se", "In", "Se", "Se", "In", "Se", "In", "Se", "Se", "In", "Se", "In", "Se", "Se", "In", "Se", "In", "Se", "Se", "In", "Se", "In", "Se", "Se", "In", "Se", "In", "Se", "Se", "In", "Se", "In", "Se", "Se", "In", "Se", "In", "Se", "Se", "In", "Se", "In", "Se", "Se", "In", "Se", "In", "Se", "Nb", "Nb", "Nb", "Nb", "Nb", "Nb", "Nb", "Nb", "Nb", "Nb", "Nb", "Nb", "Nb", "Nb", "Nb", "Nb", "C", "C", "C", "C", "C", "C", "C", "C", "C", "C", "C", "C", "C", "C", "C", "C", "Nb", "Nb", "Nb", "Nb", "Nb", "Nb", "Nb", "Nb", "Nb", "Nb", "Nb", "Nb", "Nb", "Nb", "Nb", "Nb", "C", "C", "C", "C", "C", "C", "C", "C", "C", "C", "C", "C", "C", "C", "C", "C", "Nb", "Nb", "Nb", "Nb", "Nb", "Nb", "Nb", "Nb", "Nb", "Nb", "Nb", "Nb", "Nb", "Nb", "Nb", "Nb", "C", "C", "C", "C", "C", "C", "C", "C", "C", "C", "C", "C", "C", "C", "C", "C", "Nb", "Nb", "Nb", "Nb", "Nb", "Nb", "Nb", "Nb", "Nb", "Nb", "Nb", "Nb", "Nb", "Nb", "Nb", "Nb", "C", "C", "C", "C", "C", "C", "C", "C", "C", "C", "C", "C", "C", "C", "C", "C"], "positions_A": [[-34.207, 2.668, 23.714], [-34.182, 5.006, 22.51], [-34.244, 4.955, 19.973], [-32.18, 3.826, 18.411], [-34.201, 2.574, 17.031], [-30.155, 2.685, 23.785], [-30.15, 5.011, 22.555], [-30.147, 5.043, 20.023], [-28.1, 3.916, 18.388], [-30.134, 2.754, 17.022], [-32.183, 6.162, 23.763], [-32.154, 8.492, 22.543], [-32.178, 8.475, 20.007], [-30.135, 7.374, 18.382], [-32.166, 6.118, 17.016], [-26.097, 2.68, 23.735], [-26.122, 5.007, 22.516], [-26.06, 5.074, 19.979], [-24.054, 3.941, 18.305], [-26.042, 2.748, 16.994], [-28.122, 6.174, 23.758], [-28.144, 8.51, 22.548], [-28.108, 8.565, 20.017], [-26.055, 7.428, 18.387], [-28.07, 6.279, 17.058], [-22.085, 2.667, 23.682], [-22.12, 4.985, 22.448], [-22.054, 5.05, 19.913], [-20.082, 3.842, 18.229], [-22.099, 2.787, 16.841], [-24.09, 6.16, 23.723], [-24.113, 8.473, 22.483], [-24.029, 8.55, 19.946], [-22.066, 7.386, 18.229], [-24.054, 6.255, 16.869], [-18.088, 2.653, 23.641], [-18.075, 4.973, 22.419], [-18.08, 4.959, 19.872], [-16.108, 3.768, 18.252], [-18.094, 2.577, 16.829], [-20.081, 6.153, 23.632], [-20.108, 8.477, 22.412], [-20.074, 8.503, 19.867], [-18.089, 7.28, 18.246], [-20.083, 6.162, 16.865], [-14.076, 2.665, 23.69], [-14.06, 4.996, 22.471], [-14.113, 4.956, 19.937], [-12.064, 3.764, 18.376], [-14.104, 2.621, 16.949], [-16.088, 6.145, 23.679], [-16.066, 8.461, 22.441], [-16.096, 8.426, 19.901], [-14.108, 7.243, 18.262], [-16.136, 6.09, 16.832], [-2.798, 5.673, 13.724], [-1.407, 2.831, 13.768], [-0.007, -0.021, 13.76], [-5.551, 4.344, 13.711], [-4.171, 1.521, 13.709], [-8.314, 3.048, 13.709], [-6.934, 0.207, 13.712], [-12.45, 4.6, 13.712], [-11.065, 1.758, 13.713], [-9.684, -1.086, 13.71], [-15.203, 3.266, 13.723], [-13.83, 0.445, 13.706], [-17.998, 1.986, 13.769], [-16.596, -0.868, 13.772], [-20.766, 0.642, 13.715], [-19.392, -2.162, 13.718], [-21.474, -1.425, 13.923], [-20.079, 2.726, 13.928], [-18.683, -0.1, 13.926], [-2.098, 0.746, 13.938], [-0.706, 4.884, 13.923], [-4.874, -0.547, 13.912], [-3.494, 3.597, 13.937], [-8.998, 0.98, 13.924], [-7.616, 5.101, 13.921], [-6.245, 2.27, 13.908], [-11.754, -0.307, 13.904], [-10.383, 3.836, 13.919], [-14.506, -1.635, 13.935], [-13.124, 2.51, 13.906], [-17.296, 4.051, 13.922], [-15.902, 1.214, 13.936], [-2.077, 0.763, 11.552], [-0.692, 4.905, 11.552], [-21.461, -1.417, 11.552], [-4.846, -0.545, 11.552], [-3.461, 3.597, 11.552], [-7.615, 5.123, 11.552], [-6.231, 2.289, 11.552], [-11.769, -0.327, 11.552], [-10.384, 3.815, 11.552], [-9.0, 0.981, 11.552], [-14.538, -1.635, 11.552], [-13.153, 2.507, 11.552], [-17.307, 4.033, 11.552], [-15.922, 1.199, 11.552], [-20.076, 2.725, 11.552], [-18.692, -0.109, 11.552], [-20.768, 0.654, 11.635], [-19.384, -2.18, 11.635], [-17.999, 1.962, 11.635], [-1.385, 2.834, 11.635], [0.0, 0.0, 11.635], [-4.154, 1.526, 11.635], [-2.769, 5.668, 11.635], [-8.307, 3.052, 11.635], [-6.923, 0.218, 11.635], [-5.538, 4.36, 11.635], [-11.076, 1.744, 11.635], [-9.692, -1.09, 11.635], [-13.846, 0.436, 11.635], [-12.461, 4.578, 11.635], [-16.615, -0.872, 11.635], [-15.23, 3.27, 11.635], [-1.385, 2.834, 9.407], [0.0, 0.0, 9.407], [-20.768, 0.654, 9.407], [-4.154, 1.526, 9.407], [-2.769, 5.668, 9.407], [-6.923, 0.218, 9.407], [-5.538, 4.36, 9.407], [-11.076, 1.744, 9.407], [-9.692, -1.09, 9.407], [-8.307, 3.052, 9.407], [-13.846, 0.436, 9.407], [-12.461, 4.578, 9.407], [-16.615, -0.872, 9.407], [-15.23, 3.27, 9.407], [-19.384, -2.18, 9.407], [-17.999, 1.962, 9.407], [-20.076, 2.725, 9.3], [-18.692, -0.109, 9.3], [-17.307, 4.033, 9.3], [-0.692, 4.905, 9.3], [-21.461, -1.417, 9.3], [-3.461, 3.597, 9.3], [-2.077, 0.763, 9.3], [-7.615, 5.123, 9.3], [-6.231, 2.289, 9.3], [-4.846, -0.545, 9.3], [-10.384, 3.815, 9.3], [-9.0, 0.981, 9.3], [-13.153, 2.507, 9.3], [-11.769, -0.327, 9.3], [-15.922, 1.199, 9.3], [-14.538, -1.635, 9.3], [-0.692, 4.905, 7.226], [-21.461, -1.417, 7.226], [-20.076, 2.725, 7.226], [-3.461, 3.597, 7.226], [-2.077, 0.763, 7.226], [-6.231, 2.289, 7.226], [-4.846, -0.545, 7.226], [-10.384, 3.815, 7.226], [-9.0, 0.981, 7.226], [-7.615, 5.123, 7.226], [-13.153, 2.507, 7.226], [-11.769, -0.327, 7.226], [-15.922, 1.199, 7.226], [-14.538, -1.635, 7.226], [-18.692, -0.109, 7.226], [-17.307, 4.033, 7.226], [-19.384, -2.18, 7.0], [-17.999, 1.962, 7.0], [-16.615, -0.872, 7.0], [0.0, 0.0, 7.0], [-20.768, 0.654, 7.0], [-2.769, 5.668, 7.0], [-1.385, 2.834, 7.0], [-6.923, 0.218, 7.0], [-5.538, 4.36, 7.0], [-4.154, 1.526, 7.0], [-9.692, -1.09, 7.0], [-8.307, 3.052, 7.0], [-12.461, 4.578, 7.0], [-11.076, 1.744, 7.0], [-15.23, 3.27, 7.0], [-13.846, 0.436, 7.0]]}, "structure_after_dft": {"cell_A": [[0.0, 6.976, 0.0], [-22.153, -3.488, 0.0], [0.0, 0.0, 30.785]], "symbols": ["Se", "In", "Se", "In", "Se", "Se", "In", "Se", "In", "Se", "Se", "In", "Se", "In", "Se", "Se", "In", "Se", "In", "Se", "Se", "In", "Se", "In", "Se", "Se", "In", "Se", "In", "Se", "Se", "In", "Se", "In", "Se", "Se", "In", "Se", "In", "Se", "Se", "In", "Se", "In", "Se", "Se", "In", "Se", "In", "Se", "Se", "In", "Se", "In", "Se", "Nb", "Nb", "Nb", "Nb", "Nb", "Nb", "Nb", "Nb", "Nb", "Nb", "Nb", "Nb", "Nb", "Nb", "Nb", "Nb", "C", "C", "C", "C", "C", "C", "C", "C", "C", "C", "C", "C", "C", "C", "C", "C", "Nb", "Nb", "Nb", "Nb", "Nb", "Nb", "Nb", "Nb", "Nb", "Nb", "Nb", "Nb", "Nb", "Nb", "Nb", "Nb", "C", "C", "C", "C", "C", "C", "C", "C", "C", "C", "C", "C", "C", "C", "C", "C", "Nb", "Nb", "Nb", "Nb", "Nb", "Nb", "Nb", "Nb", "Nb", "Nb", "Nb", "Nb", "Nb", "Nb", "Nb", "Nb", "C", "C", "C", "C", "C", "C", "C", "C", "C", "C", "C", "C", "C", "C", "C", "C", "Nb", "Nb", "Nb", "Nb", "Nb", "Nb", "Nb", "Nb", "Nb", "Nb", "Nb", "Nb", "Nb", "Nb", "Nb", "Nb", "C", "C", "C", "C", "C", "C", "C", "C", "C", "C", "C", "C", "C", "C", "C", "C"], "positions_A": [[-34.245, 2.677, 23.565], [-34.231, 5.0, 22.341], [-34.193, 4.986, 19.79], [-32.118, 3.861, 18.193], [-34.198, 2.573, 16.825], [-30.196, 2.639, 23.549], [-30.218, 4.96, 22.304], [-30.098, 5.086, 19.772], [-28.071, 3.942, 18.098], [-30.139, 2.795, 16.686], [-32.212, 6.149, 23.56], [-32.228, 8.472, 22.329], [-32.114, 8.52, 19.778], [-30.091, 7.404, 18.116], [-32.226, 6.097, 16.741], [-26.177, 2.65, 23.536], [-26.166, 4.97, 22.308], [-26.052, 5.072, 19.768], [-24.024, 3.927, 18.183], [-25.912, 2.723, 16.756], [-28.184, 6.111, 23.528], [-28.2, 8.445, 22.312], [-28.079, 8.607, 19.787], [-26.044, 7.448, 18.235], [-27.977, 6.372, 16.742], [-22.148, 2.64, 23.563], [-22.162, 4.964, 22.344], [-22.048, 5.03, 19.81], [-20.057, 3.839, 18.157], [-22.047, 2.793, 16.745], [-24.159, 6.136, 23.568], [-24.164, 8.452, 22.341], [-24.022, 8.54, 19.804], [-22.043, 7.365, 18.13], [-24.021, 6.242, 16.755], [-18.126, 2.647, 23.572], [-18.114, 4.966, 22.348], [-18.067, 4.952, 19.789], [-16.078, 3.773, 18.189], [-18.069, 2.572, 16.768], [-20.139, 6.131, 23.546], [-20.139, 8.462, 22.332], [-20.071, 8.483, 19.778], [-18.07, 7.282, 18.181], [-20.032, 6.158, 16.76], [-14.1, 2.659, 23.569], [-14.099, 4.99, 22.358], [-14.078, 4.972, 19.821], [-12.025, 3.804, 18.224], [-14.125, 2.666, 16.797], [-16.113, 6.145, 23.581], [-16.11, 8.465, 22.355], [-16.073, 8.426, 19.813], [-14.064, 7.272, 18.145], [-16.135, 6.092, 16.766], [-2.797, 5.671, 13.832], [-1.401, 2.827, 13.857], [-0.001, -0.02, 13.849], [-5.553, 4.338, 13.811], [-4.172, 1.52, 13.79], [-8.314, 3.042, 13.79], [-6.939, 0.202, 13.812], [-12.449, 4.603, 13.804], [-11.062, 1.762, 13.821], [-9.684, -1.086, 13.801], [-15.2, 3.266, 13.821], [-13.828, 0.444, 13.785], [-17.994, 1.983, 13.852], [-16.593, -0.866, 13.856], [-20.765, 0.643, 13.801], [-19.386, -2.164, 13.808], [-21.472, -1.425, 13.923], [-20.075, 2.727, 13.926], [-18.68, -0.098, 13.92], [-2.09, 0.751, 13.93], [-0.704, 4.89, 13.926], [-4.875, -0.551, 13.905], [-3.483, 3.592, 13.925], [-9.001, 0.982, 13.91], [-7.614, 5.096, 13.891], [-6.249, 2.265, 13.878], [-11.754, -0.304, 13.887], [-10.382, 3.84, 13.9], [-14.515, -1.629, 13.928], [-13.127, 2.515, 13.899], [-17.294, 4.048, 13.925], [-15.906, 1.21, 13.936], [-2.077, 0.763, 11.621], [-0.692, 4.905, 11.621], [-21.461, -1.417, 11.621], [-4.846, -0.545, 11.621], [-3.461, 3.597, 11.621], [-7.615, 5.123, 11.621], [-6.231, 2.289, 11.621], [-11.769, -0.327, 11.621], [-10.384, 3.815, 11.621], [-9.0, 0.981, 11.621], [-14.538, -1.635, 11.621], [-13.153, 2.507, 11.621], [-17.307, 4.033, 11.621], [-15.922, 1.199, 11.621], [-20.076, 2.725, 11.621], [-18.692, -0.109, 11.621], [-20.768, 0.654, 11.73], [-19.384, -2.18, 11.73], [-17.999, 1.962, 11.73], [-1.385, 2.834, 11.73], [0.0, 0.0, 11.73], [-4.154, 1.526, 11.73], [-2.769, 5.668, 11.73], [-8.307, 3.052, 11.73], [-6.923, 0.218, 11.73], [-5.538, 4.36, 11.73], [-11.076, 1.744, 11.73], [-9.692, -1.09, 11.73], [-13.846, 0.436, 11.73], [-12.461, 4.578, 11.73], [-16.615, -0.872, 11.73], [-15.23, 3.27, 11.73], [-1.385, 2.834, 9.504], [0.0, 0.0, 9.504], [-20.768, 0.654, 9.504], [-4.154, 1.526, 9.504], [-2.769, 5.668, 9.504], [-6.923, 0.218, 9.504], [-5.538, 4.36, 9.504], [-11.076, 1.744, 9.504], [-9.692, -1.09, 9.504], [-8.307, 3.052, 9.504], [-13.846, 0.436, 9.504], [-12.461, 4.578, 9.504], [-16.615, -0.872, 9.504], [-15.23, 3.27, 9.504], [-19.384, -2.18, 9.504], [-17.999, 1.962, 9.504], [-20.076, 2.725, 9.352], [-18.692, -0.109, 9.352], [-17.307, 4.033, 9.352], [-0.692, 4.905, 9.352], [-21.461, -1.417, 9.352], [-3.461, 3.597, 9.352], [-2.077, 0.763, 9.352], [-7.615, 5.123, 9.352], [-6.231, 2.289, 9.352], [-4.846, -0.545, 9.352], [-10.384, 3.815, 9.352], [-9.0, 0.981, 9.352], [-13.153, 2.507, 9.352], [-11.769, -0.327, 9.352], [-15.922, 1.199, 9.352], [-14.538, -1.635, 9.352], [-0.692, 4.905, 7.305], [-21.461, -1.417, 7.305], [-20.076, 2.725, 7.305], [-3.461, 3.597, 7.305], [-2.077, 0.763, 7.305], [-6.231, 2.289, 7.305], [-4.846, -0.545, 7.305], [-10.384, 3.815, 7.305], [-9.0, 0.981, 7.305], [-7.615, 5.123, 7.305], [-13.153, 2.507, 7.305], [-11.769, -0.327, 7.305], [-15.922, 1.199, 7.305], [-14.538, -1.635, 7.305], [-18.692, -0.109, 7.305], [-17.307, 4.033, 7.305], [-19.384, -2.18, 7.122], [-17.999, 1.962, 7.122], [-16.615, -0.872, 7.122], [0.0, 0.0, 7.122], [-20.768, 0.654, 7.122], [-2.769, 5.668, 7.122], [-1.385, 2.834, 7.122], [-6.923, 0.218, 7.122], [-5.538, 4.36, 7.122], [-4.154, 1.526, 7.122], [-9.692, -1.09, 7.122], [-8.307, 3.052, 7.122], [-12.461, 4.578, 7.122], [-11.076, 1.744, 7.122], [-15.23, 3.27, 7.122], [-13.846, 0.436, 7.122]]}}, {"contact_thickness": "5 planes", "contact_strains": [-0.0017, -0.0335], "area_A2": 154.55, "weight": 0.5, "values": {"electron_barrier_eV": -0.465, "hole_barrier_eV": 2.003, "work_function_of_slab_underside_eV": 3.695, "vacuum_level_change_on_adding_sheet_eV": 0.137, "rigid_work_of_separation_J_per_m2": 1.104, "spacing_between_outer_planes_A": 2.818}, "largest_force_eV_per_A": 0.035, "structure_from_learned_potential": {"cell_A": [[0.0, 6.976, 0.0], [-22.153, -3.488, 0.0], [0.0, 0.0, 33.034]], "symbols": ["Se", "In", "Se", "In", "Se", "Se", "In", "Se", "In", "Se", "Se", "In", "Se", "In", "Se", "Se", "In", "Se", "In", "Se", "Se", "In", "Se", "In", "Se", "Se", "In", "Se", "In", "Se", "Se", "In", "Se", "In", "Se", "Se", "In", "Se", "In", "Se", "Se", "In", "Se", "In", "Se", "Se", "In", "Se", "In", "Se", "Se", "In", "Se", "In", "Se", "Nb", "Nb", "Nb", "Nb", "Nb", "Nb", "Nb", "Nb", "Nb", "Nb", "Nb", "Nb", "Nb", "Nb", "Nb", "Nb", "C", "C", "C", "C", "C", "C", "C", "C", "C", "C", "C", "C", "C", "C", "C", "C", "Nb", "Nb", "Nb", "Nb", "Nb", "Nb", "Nb", "Nb", "Nb", "Nb", "Nb", "Nb", "Nb", "Nb", "Nb", "Nb", "C", "C", "C", "C", "C", "C", "C", "C", "C", "C", "C", "C", "C", "C", "C", "C", "Nb", "Nb", "Nb", "Nb", "Nb", "Nb", "Nb", "Nb", "Nb", "Nb", "Nb", "Nb", "Nb", "Nb", "Nb", "Nb", "C", "C", "C", "C", "C", "C", "C", "C", "C", "C", "C", "C", "C", "C", "C", "C", "Nb", "Nb", "Nb", "Nb", "Nb", "Nb", "Nb", "Nb", "Nb", "Nb", "Nb", "Nb", "Nb", "Nb", "Nb", "Nb", "C", "C", "C", "C", "C", "C", "C", "C", "C", "C", "C", "C", "C", "C", "C", "C", "Nb", "Nb", "Nb", "Nb", "Nb", "Nb", "Nb", "Nb", "Nb", "Nb", "Nb", "Nb", "Nb", "Nb", "Nb", "Nb", "C", "C", "C", "C", "C", "C", "C", "C", "C", "C", "C", "C", "C", "C", "C", "C"], "positions_A": [[-36.189, 1.941, 26.009], [-36.212, 4.276, 24.798], [-36.168, 4.336, 22.263], [-34.131, 3.218, 20.601], [-36.139, 2.03, 19.308], [-32.166, 1.938, 25.963], [-32.2, 4.25, 24.718], [-32.113, 4.323, 22.181], [-30.153, 3.15, 20.44], [-32.158, 2.053, 19.092], [-34.172, 5.426, 25.992], [-34.193, 7.747, 24.764], [-34.127, 7.83, 22.225], [-32.146, 6.686, 20.546], [-34.124, 5.511, 19.197], [-28.161, 1.924, 25.873], [-28.178, 4.245, 24.648], [-28.161, 4.247, 22.097], [-26.176, 3.038, 20.488], [-28.154, 1.872, 19.096], [-30.161, 5.421, 25.899], [-30.2, 7.746, 24.679], [-30.143, 7.808, 22.141], [-28.167, 6.571, 20.5], [-30.186, 5.532, 19.104], [-24.158, 1.911, 25.936], [-24.144, 4.23, 24.701], [-24.193, 4.2, 22.163], [-22.182, 3.002, 20.557], [-24.218, 1.875, 19.113], [-26.17, 5.394, 25.9], [-26.145, 7.715, 24.678], [-26.163, 7.696, 22.133], [-24.2, 6.504, 20.493], [-26.2, 5.331, 19.065], [-20.121, 1.914, 25.982], [-20.09, 4.248, 24.771], [-20.151, 4.206, 22.233], [-18.102, 3.099, 20.633], [-20.128, 1.822, 19.269], [-22.143, 5.401, 25.941], [-22.126, 7.737, 24.734], [-22.199, 7.69, 22.197], [-20.138, 6.517, 20.65], [-22.168, 5.337, 19.238], [-16.07, 1.938, 26.034], [-16.07, 4.27, 24.813], [-16.072, 4.312, 22.282], [-14.014, 3.187, 20.664], [-16.038, 2.032, 19.304], [-18.099, 5.416, 26.028], [-18.072, 7.742, 24.799], [-18.102, 7.75, 22.264], [-16.055, 6.639, 20.649], [-18.092, 5.42, 19.261], [-2.743, 5.664, 16.021], [-1.36, 2.831, 15.975], [0.012, 0.017, 15.971], [-5.547, 4.385, 16.002], [-4.146, 1.542, 16.041], [-8.31, 3.028, 16.0], [-6.926, 0.217, 15.976], [-12.487, 4.577, 15.975], [-11.108, 1.744, 16.006], [-9.711, -1.106, 16.035], [-15.243, 3.256, 15.974], [-13.86, 0.422, 15.972], [-17.996, 1.962, 15.974], [-16.624, -0.88, 15.973], [-20.757, 0.674, 15.98], [-19.372, -2.17, 15.976], [-21.436, -1.406, 16.163], [-20.067, 2.75, 16.171], [-18.689, -0.096, 16.185], [-2.051, 0.771, 16.198], [-0.658, 4.903, 16.184], [-4.836, -0.532, 16.182], [-3.448, 3.612, 16.189], [-9.016, 0.959, 16.18], [-7.628, 5.117, 16.184], [-6.229, 2.292, 16.188], [-11.8, -0.337, 16.2], [-10.403, 3.79, 16.193], [-14.56, -1.648, 16.168], [-13.187, 2.507, 16.183], [-17.304, 4.02, 16.186], [-15.928, 1.174, 16.175], [-2.077, 0.763, 13.844], [-0.692, 4.905, 13.844], [-21.461, -1.417, 13.844], [-4.846, -0.545, 13.844], [-3.461, 3.597, 13.844], [-7.615, 5.123, 13.844], [-6.231, 2.289, 13.844], [-11.769, -0.327, 13.844], [-10.384, 3.815, 13.844], [-9.0, 0.981, 13.844], [-14.538, -1.635, 13.844], [-13.153, 2.507, 13.844], [-17.307, 4.033, 13.844], [-15.922, 1.199, 13.844], [-20.076, 2.725, 13.844], [-18.692, -0.109, 13.844], [-20.768, 0.654, 13.874], [-19.384, -2.18, 13.874], [-17.999, 1.962, 13.874], [-1.385, 2.834, 13.874], [0.0, 0.0, 13.874], [-4.154, 1.526, 13.874], [-2.769, 5.668, 13.874], [-8.307, 3.052, 13.874], [-6.923, 0.218, 13.874], [-5.538, 4.36, 13.874], [-11.076, 1.744, 13.874], [-9.692, -1.09, 13.874], [-13.846, 0.436, 13.874], [-12.461, 4.578, 13.874], [-16.615, -0.872, 13.874], [-15.23, 3.27, 13.874], [-1.385, 2.834, 11.592], [0.0, 0.0, 11.592], [-20.768, 0.654, 11.592], [-4.154, 1.526, 11.592], [-2.769, 5.668, 11.592], [-6.923, 0.218, 11.592], [-5.538, 4.36, 11.592], [-11.076, 1.744, 11.592], [-9.692, -1.09, 11.592], [-8.307, 3.052, 11.592], [-13.846, 0.436, 11.592], [-12.461, 4.578, 11.592], [-16.615, -0.872, 11.592], [-15.23, 3.27, 11.592], [-19.384, -2.18, 11.592], [-17.999, 1.962, 11.592], [-20.076, 2.725, 11.606], [-18.692, -0.109, 11.606], [-17.307, 4.033, 11.606], [-0.692, 4.905, 11.606], [-21.461, -1.417, 11.606], [-3.461, 3.597, 11.606], [-2.077, 0.763, 11.606], [-7.615, 5.123, 11.606], [-6.231, 2.289, 11.606], [-4.846, -0.545, 11.606], [-10.384, 3.815, 11.606], [-9.0, 0.981, 11.606], [-13.153, 2.507, 11.606], [-11.769, -0.327, 11.606], [-15.922, 1.199, 11.606], [-14.538, -1.635, 11.606], [-0.692, 4.905, 9.38], [-21.461, -1.417, 9.38], [-20.076, 2.725, 9.38], [-3.461, 3.597, 9.38], [-2.077, 0.763, 9.38], [-6.231, 2.289, 9.38], [-4.846, -0.545, 9.38], [-10.384, 3.815, 9.38], [-9.0, 0.981, 9.38], [-7.615, 5.123, 9.38], [-13.153, 2.507, 9.38], [-11.769, -0.327, 9.38], [-15.922, 1.199, 9.38], [-14.538, -1.635, 9.38], [-18.692, -0.109, 9.38], [-17.307, 4.033, 9.38], [-19.384, -2.18, 9.319], [-17.999, 1.962, 9.319], [-16.615, -0.872, 9.319], [0.0, 0.0, 9.319], [-20.768, 0.654, 9.319], [-2.769, 5.668, 9.319], [-1.385, 2.834, 9.319], [-6.923, 0.218, 9.319], [-5.538, 4.36, 9.319], [-4.154, 1.526, 9.319], [-9.692, -1.09, 9.319], [-8.307, 3.052, 9.319], [-12.461, 4.578, 9.319], [-11.076, 1.744, 9.319], [-15.23, 3.27, 9.319], [-13.846, 0.436, 9.319], [0.0, 0.0, 7.23], [-20.768, 0.654, 7.23], [-19.384, -2.18, 7.23], [-2.769, 5.668, 7.23], [-1.385, 2.834, 7.23], [-5.538, 4.36, 7.23], [-4.154, 1.526, 7.23], [-9.692, -1.09, 7.23], [-8.307, 3.052, 7.23], [-6.923, 0.218, 7.23], [-12.461, 4.578, 7.23], [-11.076, 1.744, 7.23], [-15.23, 3.27, 7.23], [-13.846, 0.436, 7.23], [-17.999, 1.962, 7.23], [-16.615, -0.872, 7.23], [-18.692, -0.109, 7.0], [-17.307, 4.033, 7.0], [-15.922, 1.199, 7.0], [-21.461, -1.417, 7.0], [-20.076, 2.725, 7.0], [-2.077, 0.763, 7.0], [-0.692, 4.905, 7.0], [-6.231, 2.289, 7.0], [-4.846, -0.545, 7.0], [-3.461, 3.597, 7.0], [-9.0, 0.981, 7.0], [-7.615, 5.123, 7.0], [-11.769, -0.327, 7.0], [-10.384, 3.815, 7.0], [-14.538, -1.635, 7.0], [-13.153, 2.507, 7.0]]}, "structure_after_dft": {"cell_A": [[0.0, 6.976, 0.0], [-22.153, -3.488, 0.0], [0.0, 0.0, 33.034]], "symbols": ["Se", "In", "Se", "In", "Se", "Se", "In", "Se", "In", "Se", "Se", "In", "Se", "In", "Se", "Se", "In", "Se", "In", "Se", "Se", "In", "Se", "In", "Se", "Se", "In", "Se", "In", "Se", "Se", "In", "Se", "In", "Se", "Se", "In", "Se", "In", "Se", "Se", "In", "Se", "In", "Se", "Se", "In", "Se", "In", "Se", "Se", "In", "Se", "In", "Se", "Nb", "Nb", "Nb", "Nb", "Nb", "Nb", "Nb", "Nb", "Nb", "Nb", "Nb", "Nb", "Nb", "Nb", "Nb", "Nb", "C", "C", "C", "C", "C", "C", "C", "C", "C", "C", "C", "C", "C", "C", "C", "C", "Nb", "Nb", "Nb", "Nb", "Nb", "Nb", "Nb", "Nb", "Nb", "Nb", "Nb", "Nb", "Nb", "Nb", "Nb", "Nb", "C", "C", "C", "C", "C", "C", "C", "C", "C", "C", "C", "C", "C", "C", "C", "C", "Nb", "Nb", "Nb", "Nb", "Nb", "Nb", "Nb", "Nb", "Nb", "Nb", "Nb", "Nb", "Nb", "Nb", "Nb", "Nb", "C", "C", "C", "C", "C", "C", "C", "C", "C", "C", "C", "C", "C", "C", "C", "C", "Nb", "Nb", "Nb", "Nb", "Nb", "Nb", "Nb", "Nb", "Nb", "Nb", "Nb", "Nb", "Nb", "Nb", "Nb", "Nb", "C", "C", "C", "C", "C", "C", "C", "C", "C", "C", "C", "C", "C", "C", "C", "C", "Nb", "Nb", "Nb", "Nb", "Nb", "Nb", "Nb", "Nb", "Nb", "Nb", "Nb", "Nb", "Nb", "Nb", "Nb", "Nb", "C", "C", "C", "C", "C", "C", "C", "C", "C", "C", "C", "C", "C", "C", "C", "C"], "positions_A": [[-36.329, 1.904, 25.571], [-36.254, 4.191, 24.251], [-36.193, 4.222, 21.734], [-33.933, 3.22, 20.455], [-35.449, 1.795, 18.89], [-32.258, 1.834, 25.864], [-32.266, 4.147, 24.62], [-32.018, 4.292, 22.103], [-29.994, 3.112, 20.423], [-31.905, 2.023, 19.034], [-34.346, 5.296, 25.724], [-34.243, 7.648, 24.588], [-34.041, 7.791, 22.064], [-32.043, 6.655, 20.404], [-33.905, 5.436, 19.003], [-28.224, 1.8, 25.862], [-28.252, 4.126, 24.646], [-28.087, 4.192, 22.091], [-26.091, 2.98, 20.483], [-28.029, 1.801, 19.062], [-30.259, 5.307, 25.863], [-30.254, 7.631, 24.641], [-30.111, 7.748, 22.108], [-28.132, 6.54, 20.493], [-30.062, 5.479, 19.045], [-24.167, 1.794, 25.866], [-24.227, 4.118, 24.638], [-24.113, 4.085, 22.111], [-22.113, 2.849, 20.306], [-24.252, 1.754, 19.045], [-26.226, 5.27, 25.888], [-26.197, 7.595, 24.68], [-26.147, 7.63, 22.13], [-24.246, 6.397, 20.483], [-26.238, 5.25, 19.066], [-20.074, 1.789, 25.648], [-20.209, 4.148, 24.507], [-20.135, 4.032, 21.976], [-17.968, 2.918, 20.374], [-20.244, 1.499, 18.925], [-22.182, 5.289, 25.81], [-22.181, 7.62, 24.584], [-22.192, 7.583, 22.038], [-20.266, 6.321, 20.418], [-22.392, 5.196, 19.058], [-16.143, 1.86, 25.447], [-16.146, 4.204, 24.267], [-16.059, 4.395, 21.768], [-13.88, 3.204, 20.507], [-15.764, 2.449, 18.838], [-18.134, 5.401, 25.515], [-18.152, 7.689, 24.182], [-17.988, 7.524, 21.667], [-15.926, 6.498, 19.05], [-18.706, 4.924, 18.873], [-2.743, 5.664, 16.138], [-1.366, 2.828, 16.092], [0.006, 0.023, 16.082], [-5.541, 4.383, 16.126], [-4.146, 1.538, 16.154], [-8.3, 3.031, 16.118], [-6.922, 0.22, 16.08], [-12.496, 4.59, 16.148], [-11.096, 1.748, 16.152], [-9.694, -1.104, 16.155], [-15.259, 3.242, 16.15], [-13.848, 0.432, 16.069], [-18.005, 1.954, 16.068], [-16.616, -0.876, 16.079], [-20.763, 0.681, 16.142], [-19.37, -2.174, 16.154], [-21.44, -1.401, 16.202], [-20.069, 2.752, 16.186], [-18.684, -0.096, 16.231], [-2.066, 0.768, 16.232], [-0.67, 4.912, 16.222], [-4.837, -0.532, 16.224], [-3.451, 3.605, 16.233], [-9.01, 0.967, 16.228], [-7.618, 5.12, 16.225], [-6.226, 2.294, 16.225], [-11.78, -0.326, 16.219], [-10.395, 3.805, 16.235], [-14.566, -1.644, 16.187], [-13.18, 2.505, 16.224], [-17.305, 4.022, 16.192], [-15.932, 1.171, 16.17], [-2.077, 0.763, 13.955], [-0.692, 4.905, 13.955], [-21.461, -1.417, 13.955], [-4.846, -0.545, 13.955], [-3.461, 3.597, 13.955], [-7.615, 5.123, 13.955], [-6.231, 2.289, 13.955], [-11.769, -0.327, 13.955], [-10.384, 3.815, 13.955], [-9.0, 0.981, 13.955], [-14.538, -1.635, 13.955], [-13.153, 2.507, 13.955], [-17.307, 4.033, 13.955], [-15.922, 1.199, 13.955], [-20.076, 2.725, 13.955], [-18.692, -0.109, 13.955], [-20.768, 0.654, 13.955], [-19.384, -2.18, 13.955], [-17.999, 1.962, 13.955], [-1.385, 2.834, 13.955], [0.0, 0.0, 13.955], [-4.154, 1.526, 13.955], [-2.769, 5.668, 13.955], [-8.307, 3.052, 13.955], [-6.923, 0.218, 13.955], [-5.538, 4.36, 13.955], [-11.076, 1.744, 13.955], [-9.692, -1.09, 13.955], [-13.846, 0.436, 13.955], [-12.461, 4.578, 13.955], [-16.615, -0.872, 13.955], [-15.23, 3.27, 13.955], [-1.385, 2.834, 11.697], [0.0, 0.0, 11.697], [-20.768, 0.654, 11.697], [-4.154, 1.526, 11.697], [-2.769, 5.668, 11.697], [-6.923, 0.218, 11.697], [-5.538, 4.36, 11.697], [-11.076, 1.744, 11.697], [-9.692, -1.09, 11.697], [-8.307, 3.052, 11.697], [-13.846, 0.436, 11.697], [-12.461, 4.578, 11.697], [-16.615, -0.872, 11.697], [-15.23, 3.27, 11.697], [-19.384, -2.18, 11.697], [-17.999, 1.962, 11.697], [-20.076, 2.725, 11.694], [-18.692, -0.109, 11.694], [-17.307, 4.033, 11.694], [-0.692, 4.905, 11.694], [-21.461, -1.417, 11.694], [-3.461, 3.597, 11.694], [-2.077, 0.763, 11.694], [-7.615, 5.123, 11.694], [-6.231, 2.289, 11.694], [-4.846, -0.545, 11.694], [-10.384, 3.815, 11.694], [-9.0, 0.981, 11.694], [-13.153, 2.507, 11.694], [-11.769, -0.327, 11.694], [-15.922, 1.199, 11.694], [-14.538, -1.635, 11.694], [-0.692, 4.905, 9.457], [-21.461, -1.417, 9.457], [-20.076, 2.725, 9.457], [-3.461, 3.597, 9.457], [-2.077, 0.763, 9.457], [-6.231, 2.289, 9.457], [-4.846, -0.545, 9.457], [-10.384, 3.815, 9.457], [-9.0, 0.981, 9.457], [-7.615, 5.123, 9.457], [-13.153, 2.507, 9.457], [-11.769, -0.327, 9.457], [-15.922, 1.199, 9.457], [-14.538, -1.635, 9.457], [-18.692, -0.109, 9.457], [-17.307, 4.033, 9.457], [-19.384, -2.18, 9.429], [-17.999, 1.962, 9.429], [-16.615, -0.872, 9.429], [0.0, 0.0, 9.429], [-20.768, 0.654, 9.429], [-2.769, 5.668, 9.429], [-1.385, 2.834, 9.429], [-6.923, 0.218, 9.429], [-5.538, 4.36, 9.429], [-4.154, 1.526, 9.429], [-9.692, -1.09, 9.429], [-8.307, 3.052, 9.429], [-12.461, 4.578, 9.429], [-11.076, 1.744, 9.429], [-15.23, 3.27, 9.429], [-13.846, 0.436, 9.429], [0.0, 0.0, 7.32], [-20.768, 0.654, 7.32], [-19.384, -2.18, 7.32], [-2.769, 5.668, 7.32], [-1.385, 2.834, 7.32], [-5.538, 4.36, 7.32], [-4.154, 1.526, 7.32], [-9.692, -1.09, 7.32], [-8.307, 3.052, 7.32], [-6.923, 0.218, 7.32], [-12.461, 4.578, 7.32], [-11.076, 1.744, 7.32], [-15.23, 3.27, 7.32], [-13.846, 0.436, 7.32], [-17.999, 1.962, 7.32], [-16.615, -0.872, 7.32], [-18.692, -0.109, 7.13], [-17.307, 4.033, 7.13], [-15.922, 1.199, 7.13], [-21.461, -1.417, 7.13], [-20.076, 2.725, 7.13], [-2.077, 0.763, 7.13], [-0.692, 4.905, 7.13], [-6.231, 2.289, 7.13], [-4.846, -0.545, 7.13], [-3.461, 3.597, 7.13], [-9.0, 0.981, 7.13], [-7.615, 5.123, 7.13], [-11.769, -0.327, 7.13], [-10.384, 3.815, 7.13], [-14.538, -1.635, 7.13], [-13.153, 2.507, 7.13]]}}], "notes_on_the_results": {"notes": ["the sheet is polar, so its ionisation energy and affinity are those of the side that faces the contact; on the free sheet's far side the vacuum level differs from that side's by −1.36 eV, in r²SCAN", "in the slab's own method the sheet's conduction edge lies at −0.64 eV from the Fermi level, so with 0.1 eV of smearing electrons enter that band and hold the Fermi level there; the electron barrier uses HSE06's edge with its spin–orbit shift, which lies at +0.13 eV from that one", "a bond in the sheet has changed by over 10%, so the barriers only say where the free sheet's edges would lie"]}, "run_times": ["starting structure from the learned potential PET-MAD, 2 runs (183 to 215 atoms): 106 to 188 s each on 16 vCPUs (AMD EPYC).", "r²SCAN+rVV10 relaxation in our DFT code, 3 runs (183 to 215 atoms): 1,033 to 5,347 s each on 60 vCPUs (AMD EPYC).", "r²SCAN+rVV10 single point in our DFT code, 2 runs (183 to 215 atoms): 307 to 517 s each on 60 vCPUs (AMD EPYC).", "r²SCAN+rVV10 single points on the whole and its two parts in our DFT code, 2 runs (183 to 215 atoms): 683 to 761 s each on 60 vCPUs (AMD EPYC, Intel Xeon)."]}